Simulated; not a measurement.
{"film": "Co", "face": "Co(0001)", "precursor": "Co(acac)3", "co_reactants": ["HCHO"], "abbreviations": {"Hacac": "acetylacetone (enol), C5H8O2", "acac": "acetylacetonate, C5H7O2"}, "about": "A calculated cycle of thermal atomic layer deposition (ALD), in growth on one face of the film itself, so it says nothing of nucleation on another material. Its values are calculated, and use a measurement only where they say so. The precursor and the process may never have been tried, and volatility wasn't calculated. * marks an adsorbed species, (g) a gas and (s) a solid. Formulas show which atoms are joined, and no multiple bonds.", "caveat": "In rev-vdW-DF2's tests of this slab with Cl, CO and an adatom, a finer k-mesh than the energies' moved an energy of adsorption by up to 0.02 eV (1.2%), a wider cell (where the site was the same) by 0.01 eV (0.7%), and more held layers by 0.02 eV (0.9%), where the percentages are of those energies' mean size. r²SCAN+rVV10 makes the clean slab a stronger magnet than rev-vdW-DF2 does (1.80 μB an atom against 1.67), and can stand apart on it: counted from CH₄ and H₂, it puts a C atom 0.67 eV higher, against at most 0.13 on the pure metals without spin.", "series": ["Thermal ALD on Co(0001) with HCHO, in which the metal's precursor changes", "Thermal ALD on Co(0001) from Co(acac)3, in which the co-reactant changes", "Thermal ALD from Co(acac)3 and HCHO, in which the film or its face changes"], "conditions": "Co(acac)3 at 10 Pa for 2 s, then HCHO at 100 Pa for 10 s, each followed by 5 s in vacuum.", "method": {"slab": "The slab was cut from the crystal at rev-vdW-DF2's lattice (a = 2.478, c = 4.003 Å), and is 6.0 Å thick, with its lowest 50% of atoms held. It's a magnet in rev-vdW-DF2, with up to 1.7 μB on an atom, and the learned potentials that proposed its structures take no spin.", "dft": "Plane-wave PAW DFT in our DFT code. Each adsorbed fragment and each step was calculated alone on a slab about 11 to 14 Å wide. Learned potentials proposed poses and paths, and rev-vdW-DF2 gave the structures and the adsorbates' harmonic vibrations. r²SCAN+rVV10, optB88-vdW and RPBE are single points on those. optB88-vdW is close kin to rev-vdW-DF2, so their agreement shows little. RPBE has no dispersion, and can leave a molecule unbound on those structures, which acts as a false barrier to its landing, so its kinetics means little for bulky precursors.", "network": "The steps were listed by rule: the loss of each ligand, the scissions of small fragments, chosen transfers of H and of ligands, and the ways to volatile products. A step outside that list may be faster. A metal complex or silane that any of our cycles doses is taken only in the pose in which it lands, even where a step makes it on the face. Some have a form that is lower by 0.2 to about 2 eV, so such a step can be far too slow. A larger ligand breaks down only by the one or two routes that a rough search with the learned potential PET-MAD found easiest, and takes H in one order. That choice matters: for one Ru precursor, adding other cycles' carbon fragments cut the growth 7 to 600 times, and the precursor's own deposition thousands of times.", "rates": "Harmonic transition-state theory, on the adsorbates' own modes less a saddle's lowest, with those under 50 cm⁻¹ raised to that, and ideal gases with their full entropy. There's no tunnelling, and equivalent paths count once. Diffusion and a molecule's landing in its adsorbed state are assumed to have no barrier. An atom joins or leaves a solid, with no barrier, as a bare adatom. On a flat face a lone one usually lies well above the solid, so the last ligand may leave more easily at a real step or island. A metal atom can also do so with one of the face's O, as at a kink, and in a further run with one halogen. Either can give etching, which may or may not be real. Where DFT's layers of a compound film's own elements, or of Al or Zn, gather into islands, atoms also pass straight between those and the solids, which can speed etching as well as growth, though a step's values are a lone adatom's. Other atoms first have to leave theirs.", "simulation": "Our own mean-field rate equations, with 15 sites a nm² and nothing fitted to measurements, ran from the clean face for up to 100 cycles. Residues can go on building up for thousands, so even a growth that isn't marked as still changing may later fall, or stop. By-products never return, one with a metal, Si or B but no C or H leaves no faster than its vapour pressure in that functional allows (where it isn't also a reactant, and the calculated solids and 100 Pa of O2 can make it up; RPBE's is often many powers of ten above the others', and can give false etching), and the face keeps its structure. In a cycle, residues stay on top and block the face, and a solid that their chemical potentials favour is only noted. The precursor was also run by itself, on the steps that all its cycles on this face share, and once more with its metal's carbides, nitrides, oxides and phosphides free to grow and one atomic layer of the film within reach. Any carbon of its own can also become graphite, with no barrier, in a third such run, and in no other. In those three its own O, and its N except on a nitride, are crowded as its other fragments are. No other solid has a surface of its own, so the model can miss the growth of an oxide that ends a real window. The cycles ended sooner only where they repeated exactly, or were very slow to integrate. Any others are marked as still changing if their deposit varied by over 5% plus 0.005 atoms a nm² in the last 30, unless they swing. A swing's mean can depend on the time steps. Bare foreign adatoms that are under 1e-20 a site name no solid, unless the face also holds islands of them, or bare carbon chains.", "crowding": "A fragment's binding weakens as in DFT's layers of it, or of one with the same two or more atoms other than H, and steeply beyond the densest, which a small cell can make too sharp for a large ligand. Any other, and NH3, is raised by the layer's spreading pressure times its van der Waals footprint, and if it's volatile by at most its binding. Any attraction in DFT's layers is left out, unless single atoms gather into islands. A gas with a calculated vapour pressure counts as volatile above 1e-4 Pa, a sharp switch that can itself start or stop the growth. Only this cycle's own layers lend their curves, so another cycle on this face may crowd the same fragment differently. A molecule that may lie on top of the layer takes almost no room, so one that evaporates slowly can pile up past a layer. A metal complex's saddle is raised as its reactants are, and any other by the mean of its two sides. There are no hydrogen bonds between unlike species, so NH3 and H2O are hindered too much. In 5678 of our rev-vdW-DF2 calculations of a fragment or a saddle in a layer of another, made after this rule was chosen, the mean rise was 0.52 eV, and 0.80 eV by this rule, whose mean error was 0.50 eV (77% of the rises' mean size). 40% of those layers were of O, CO, Cl or F, and 75% on pure metals. A full layer can jam, since a step's products need their whole size in it, which can give a false lack of growth. Growth can be very sensitive to those sizes: making one residue 7% smaller cut one cycle's a hundredfold, and giving fragments that differ only in H their own sizes, in place of one, moved some onsets by over 200 K, in several functionals alike. The model also assumes that H crowds only H, that bare metal atoms crowd only each other, that a co-reactant's own O, N, halogen, Si, B, Al or Zn species crowd only each other (but for O beside a halide or oxide precursor), and that all the rest crowd each other. In DFT's layers those groups do crowd each other. The assumption stands in for a real layer's defects and for reactions on top of it, so the groups' amounts can add up to more than a real face holds. One further run has a single group. Where a layer was calculated in two cells, and its lone fragment binds more strongly in the wider one than in the narrower, that gain is left out, as is any smaller repulsion."}, "checks_against_measurements": ["This model missed our pass mark against published processes (70% of each outcome right, and temperatures within 50 K, better than guessing their median and 75% in order). So did an earlier version, whose cases guided its changes. It ran at its own doses, on flat faces, and is fitted to no case, but wasn't built blind to any. Growth counted, self-limited or not, at any temperature that the paper tried, unless one foreign solid stayed favoured. The figures are rev-vdW-DF2's. Its new cases are too few for a pass. Of 6 processes that grew the metal, it grew it in 3, but all of those are just old cases with one more dose. In 6 that grew an oxide or a nitride, it grew no metal, but nothing else either. For 7 precursors, its temperatures of decomposition were a mean 219 K from the published ones (42% of the absolute temperature; +162 K with its sign), or 120 K (23%; +40 K) if their carbon can become graphite, against 85 K for guessing their median. Many of the published ones are only upper bounds, and one is disputed. On the old cases, which are no test of the changes, it grew the metal in 19 of the 24 that did (RPBE in 4, and rev-vdW-DF2 in 2 if every adsorbate crowds every other), and wrongly in 3 of the 11 that didn't. It was off by 78 K (16%; +58 K) in 18 lowest reported temperatures of growth, against 47 K for guessing, and by 267 K (50%; +255 K) in 8 of decomposition, or 126 K (24%; +37 K) with graphite, against 86 K. Temperatures outside 50 to 650 °C count as those ends, and without graphite 9 of the 15 precursors didn't decompose below 650 °C. Most of the processes that grew the metal burn the ligands of Ru, Rh or Ir, and none confirms the model's growth from a chloride, or of a silicide or an aluminide.", "The model also missed our pass mark on published processes for Co, Cu, Ni, Pt, W and four nitrides, with no silicide or aluminide among them. They were listed beforehand, but the model was then changed after runs on closely related cycles, and a few weren't calculated. In rev-vdW-DF2 it grew the metal in 13 of 15 that did (7 if every adsorbate crowds every other, and 4 in RPBE), though two of those were only a Cu precursor's own decomposition. The count stayed at 13 until more of nitrogen's steps were added, which made it 14, but that came after these results had been seen, so the gain is no test. It grew the metal in just 2 of 12 more that had been set aside as poorer tests. It grew a conducting nitride in 2 of 10 that did, and only from 450 °C. Of 28 that gave an oxide, another nitride or nothing, it wrongly grew the conductor in 11 (4 with that crowding), and nothing in 14. With O₂ or O₃ as the only co-reactant, all 12 processes of Co, Cu, Ni and W really gave oxides, but it gave the metal in 7. It was off by a mean 122 K (23% of the absolute temperature; +89 K with its sign) in 11 lowest reported temperatures of growth, most of all on the nitrides, against 79 K for guessing their median. In 11 temperatures of decomposition, many only bounds and none on Cu or Ni, it was off by 264 K (51%; +264 K), or 135 K (26%; +84 K) with graphite, against 66 K. Those figures count as 650 °C the 2 that didn't grow below that, and the 7 that didn't decompose (1 with graphite).", "Against the tabulated enthalpies of 26 whole reactions of 12 precursors (halides, carbonyls and RuO₄), for each molecule of precursor, the mean absolute error was 1.57 eV (47% of the mean size) in rev-vdW-DF2, 1.59 (47%) in r²SCAN+rVV10, 1.94 (57%) in optB88-vdW and 1.76 (52%) in RPBE. Every one was too far uphill in every method, so the methods' spread doesn't show this error. VASP repeated three of them in all but RPBE, and was a further 0.05 to 0.36 eV uphill (2% to 13% of the error). In rev-vdW-DF2, 93 differences between them of over 0.3 eV (5.1 on average) were 15% off, and 95% had the right sign. So rev-vdW-DF2 missed our pass mark (0.5 eV and 15%). For 3 that burn two precursors' ligands, the mean absolute error was 5.53 eV (8.9% of the mean size) in rev-vdW-DF2, 4.46 (7.1%) in r²SCAN+rVV10, 5.67 (9.1%) in optB88-vdW and 4.88 (7.8%) in RPBE. So rev-vdW-DF2 missed our pass mark (the same).", "Against 15 barriers of small molecules on Ru, Rh, Ir and NiAl, derived from measurements (three are those of functionals that match molecular beams, one of them RPBE), the mean absolute error was 0.41 eV (46% of the mean size) in rev-vdW-DF2, 0.50 (55%) in r²SCAN+rVV10, 0.35 (39%) in optB88-vdW and 0.16 (18%) in RPBE. On average rev-vdW-DF2 put the 7 from the gas 0.56 eV (77%) too low, the 5 splittings on the surface 0.29 eV (31%) too low and the 3 recombinations 0.28 eV (22%) too high. In rev-vdW-DF2, 29 differences between them of over 0.2 eV (0.87 on average) were 58% off, and 86% had the right sign. So rev-vdW-DF2 missed our pass mark (0.2 eV and 25%, with differences under 50% off and 85% right in sign). RPBE met it. Trends between faces are barely tested. No measured case had a halogen, a precursor or a large ligand, or was on Mo or a silicide.", "Against 9 binding energies of H, O and small molecules on Ru, Rh and Ir, derived from measurements, the mean absolute error was 0.33 eV (29% of the mean size) in rev-vdW-DF2, 0.49 (43%) in r²SCAN+rVV10, 0.33 (29%) in optB88-vdW and 0.29 (25%) in RPBE. In rev-vdW-DF2, all of them were too strong. RPBE's error is mostly that of NH₃ and two alkanes, which it binds too weakly or not at all. In rev-vdW-DF2, 7 differences between them of over 0.2 eV (0.61 on average) were 25% off, and 100% had the right sign. So rev-vdW-DF2 missed our pass mark (0.2 eV and 25%, with differences under 50% off and 85% right in sign). Trends between faces are barely tested. No measured case had a halogen, a precursor or a large ligand, or was on Mo or a compound."], "this_network": {"fragments": 61, "steps": {"with a saddle": 79, "with no saddle on their lowest proposed path": 4, "with an estimated top": 6}, "layers": 11}, "how_steps_are_given": "Each functional's list is the reaction energy and the barrier (electronic, in eV), and log10 of the rate constant per second at 200, 300 and 400 °C. All are for the bare face, and count from reactants that lie apart, so crowding changes them. A rate is the constant times each reactant's coverage, and a landing's is for one site at its dose's pressure. The bonds and the prefactor are rev-vdW-DF2's, and the prefactor goes with the electronic barrier at 300 °C. The lists of fastest steps rank only scissions, chosen transfers and desorption, and not additions or most other reverse steps, which may be faster.", "cycle": {"simulation": "rev-vdW-DF2's at 425 °C", "outcome": "self-limited growth, with solid C favoured", "its last cycle's balance for each Co atom, to two figures, without traces but with side reactions, which an endless supply of gas can make huge": "Co(acac)3(g) + 150000 HCHO(g) → Co(s) + 1.3 CH3CCH(g) + 150 CO2(g) + 79 C2H2(g) + 150000 CO(g) + 150000 H2(g) + 1.3 H2O(g)", "route": "One closed route along that cycle's net flows, for one unit of Co. Others run beside it, so its net reaction needn't be the balance.", "net": {"reaction": "Co(acac)3(g) + 9/2 HCHO(g) → Co(s) + 9/2 C2H2(g) + 21/2 CO(g) + 21/2 H2(g)", "electronic energy, and free energy at 200, 300 and 400 °C with each gas at 1 bar, in eV": {"rev-vdW-DF2": [22.68, 6.01, 3.14, 0.26], "r²SCAN+rVV10": [24.9, 8.24, 5.37, 2.49], "optB88-vdW": [22.07, 5.4, 2.53, -0.35], "RPBE": [19.15, 2.48, -0.39, -3.27]}, "agreement": "The functionals disagree on the sign at 300 °C, where they differ by up to 5.76 eV, or 202% of its mean size.", "by_other_methods": {"about": "Enthalpy at 298 K, partly from measurement. The gases and the solid's free atoms are in each method, in Gaussians, with rev-vdW-DF2's vibrations. The atoms condense by their elements' measured enthalpies of sublimation (CRC Handbook, 2000), and a compound forms from its elements in rev-vdW-DF2. It has no spin–orbit coupling, whose lowering of a heavy atom would put deposition further downhill. No rate or simulation uses it. Against the tabulated enthalpies of 12 reductions of gaseous halides and oxides by H₂, the mean absolute error was 0.46 eV (20% of the mean size) in ωB97M-V, 0.55 (23%) in ωB97M(2) and 0.35 (15%) in CCSD(T). So ωB97M-V missed our pass mark (0.5 eV and 15%). On the 26 reactions by which the slabs' methods were checked, the mean absolute error was 0.72 eV (21% of the mean size) in ωB97M-V, 0.85 (25%) in ωB97M(2) and 0.32 (9.4%) in CCSD(T). On the 3 that burn ligands, the mean absolute error was 1.68 eV (2.7% of the mean size) in ωB97M-V, 1.68 (2.7%) in ωB97M(2) and 0.32 (2.1%) in CCSD(T) (on the 1 that gave a value). No scored case had Rh or Ir. The double hybrid ωB97M(2) can break down on Ni and Co complexes: it gives 4.0 eV for Ni(CO)4 → Ni + 4 CO, over twice CCSD(T)'s 1.9. No scored case had Co.", "enthalpy_at_25_°C_eV": {"ωB97M-V": 16.45, "ωB97M(2)": 16.89}}}, "doses": [{"dose": "Co(acac)3", "sum": "Co(acac)3(g) → Co(s) + 6 CO(g) + 21/2 H2(g) + 9 C*", "steps": [{"step": "Co(acac)3(g) → Co(acac)3*", "rev-vdW-DF2": [-2.61, 0.0, 3.6, 3.6, 3.6], "r²SCAN+rVV10": [-3.41, 0.0, 3.6, 3.6, 3.6], "optB88-vdW": [-2.55, 0.0, 3.6, 3.6, 3.6], "RPBE": [1.96, 1.96, -24.6, -21.2, -18.7]}, {"step": "Co(acac)3* → Co(acac)2* + acac*", "note": "Its lowest proposed path only rose, with no saddle, so the barrier is a lower bound for that path.", "rev-vdW-DF2": [-0.54, 0.28, 9.9, 10.4, 10.7], "r²SCAN+rVV10": [-0.17, 0.4, 8.6, 9.3, 9.8], "optB88-vdW": [-0.4, 0.27, 10.0, 10.5, 10.8], "RPBE": [-0.06, 0.15, 11.2, 11.5, 11.7], "log10_prefactor": 12.8}, {"step": "Co(acac)2* → Co(CH3C(O)CHC(CH2)O)(acac)* + H*", "rev-vdW-DF2": [-0.37, 0.32, 10.5, 10.9, 11.2], "r²SCAN+rVV10": [-0.37, 0.38, 9.9, 10.4, 10.7], "optB88-vdW": [-0.29, 0.43, 9.4, 10.0, 10.4], "RPBE": [-0.11, 0.6, 7.6, 8.5, 9.1], "bonds_at_the_saddle": "C–H 1.46 Å", "log10_prefactor": 13.7}, {"step": "Co(CH3C(O)CHC(CH2)O)(acac)* → Co(acac)* + CH3C(O)CHC(CH2)O*", "note": "Its lowest proposed path only rose, with no saddle, so the barrier is a lower bound for that path.", "rev-vdW-DF2": [0.42, 0.75, 6.0, 7.2, 8.1], "r²SCAN+rVV10": [0.27, 0.29, 10.9, 11.3, 11.6], "optB88-vdW": [0.57, 0.84, 5.0, 6.5, 7.5], "RPBE": [0.26, 0.73, 6.1, 7.4, 8.2], "log10_prefactor": 13.8}, {"step": "Co(acac)* → Co(CH3C(O)CHC(CH2)O)* + H*", "rev-vdW-DF2": [-0.4, 0.44, 9.1, 9.8, 10.3], "r²SCAN+rVV10": [-0.47, 0.38, 9.8, 10.4, 10.8], "optB88-vdW": [-0.26, 0.45, 9.0, 9.7, 10.2], "RPBE": [-0.11, 0.32, 10.4, 10.9, 11.2], "bonds_at_the_saddle": "C–H 1.44 Å", "log10_prefactor": 13.7}, {"step": "Co(CH3C(O)CHC(CH2)O)* → Co* + CH3C(O)CHC(CH2)O*", "rev-vdW-DF2": [0.38, 0.68, 4.9, 6.2, 7.1], "r²SCAN+rVV10": [0.38, 0.38, 8.3, 9.0, 9.5], "optB88-vdW": [0.34, 0.62, 5.5, 6.7, 7.5], "RPBE": [0.35, 0.68, 4.8, 6.1, 7.0], "bonds_at_the_saddle": "Co–O 2.65 Å", "log10_prefactor": 12.1}, {"step": "acac* → CH3C(O)CHC(CH2)O* + H*", "rev-vdW-DF2": [-0.12, 0.85, 5.8, 7.1, 8.1], "r²SCAN+rVV10": [-0.06, 0.93, 4.9, 6.4, 7.5], "optB88-vdW": [0.0, 0.94, 4.8, 6.3, 7.4], "RPBE": [0.15, 1.02, 3.9, 5.6, 6.8], "bonds_at_the_saddle": "C–H 1.54 Å", "log10_prefactor": 14.6}, {"step": "CH3C(O)CHC(CH2)O* → CH2C(O)CHC(CH2)O* + H*", "times": "3", "rev-vdW-DF2": [-0.13, 0.78, 6.0, 7.2, 8.1], "r²SCAN+rVV10": [-0.29, 0.96, 4.1, 5.7, 6.8], "optB88-vdW": [-0.01, 0.84, 5.4, 6.7, 7.7], "RPBE": [0.14, 0.9, 4.7, 6.2, 7.2], "bonds_at_the_saddle": "C–H 1.51 Å", "log10_prefactor": 14.1}, {"step": "CH2C(O)CHC(CH2)O* → CH2C(O)CHC(CH)O* + H*", "times": "3", "rev-vdW-DF2": [0.21, 0.79, 6.2, 7.5, 8.4], "r²SCAN+rVV10": [0.13, 0.98, 4.2, 5.8, 7.0], "optB88-vdW": [0.27, 0.86, 5.5, 6.9, 7.8], "RPBE": [0.32, 0.91, 4.9, 6.4, 7.5], "bonds_at_the_saddle": "C–H 1.76 Å", "log10_prefactor": 14.5}, {"step": "CH2C(O)CHC(CH)O* → CH2C(O)CHC(C)O* + H*", "times": "3", "rev-vdW-DF2": [0.07, 0.61, 7.7, 8.7, 9.4], "r²SCAN+rVV10": [0.25, 0.79, 5.8, 7.1, 8.0], "optB88-vdW": [0.12, 0.66, 7.1, 8.2, 9.0], "RPBE": [0.15, 0.7, 6.7, 7.8, 8.7], "bonds_at_the_saddle": "C–H 1.65 Å", "log10_prefactor": 14.0}, {"step": "CH2C(O)CHC(C)O* → CC(O)CHCO* + CH2*", "times": "3", "rev-vdW-DF2": [0.73, 0.98, 3.9, 5.6, 6.8], "r²SCAN+rVV10": [1.36, 1.36, -0.2, 2.2, 3.9], "optB88-vdW": [0.77, 1.02, 3.5, 5.2, 6.5], "RPBE": [0.57, 1.0, 3.7, 5.4, 6.6], "bonds_at_the_saddle": "C–C 2.04 Å", "log10_prefactor": 14.2}, {"step": "CC(O)CHCO* → OCCHCO* + C*", "times": "3", "rev-vdW-DF2": [-0.1, 0.62, 6.8, 7.9, 8.6], "r²SCAN+rVV10": [0.21, 0.81, 4.8, 6.2, 7.2], "optB88-vdW": [-0.12, 0.62, 6.8, 7.9, 8.6], "RPBE": [0.04, 0.74, 5.5, 6.8, 7.7], "bonds_at_the_saddle": "C–C 1.92 Å", "log10_prefactor": 13.3}, {"step": "OCCHCO* → CHCO* + CO*", "times": "3", "rev-vdW-DF2": [-0.78, 0.45, 9.2, 10.0, 10.6], "r²SCAN+rVV10": [-0.72, 0.51, 8.6, 9.5, 10.1], "optB88-vdW": [-0.73, 0.47, 8.9, 9.8, 10.4], "RPBE": [-0.91, 0.27, 11.1, 11.5, 11.9], "bonds_at_the_saddle": "C–C 1.73 Å", "log10_prefactor": 13.9}, {"step": "CHCO* → CO* + CH*", "times": "3", "rev-vdW-DF2": [-0.47, 0.44, 8.9, 9.7, 10.2], "r²SCAN+rVV10": [-0.01, 0.66, 6.5, 7.7, 8.5], "optB88-vdW": [-0.53, 0.42, 9.1, 9.8, 10.3], "RPBE": [-0.51, 0.37, 9.6, 10.3, 10.7], "bonds_at_the_saddle": "C–C 1.76 Å", "log10_prefactor": 13.5}, {"step": "CO* → CO(g)", "times": "6", "rev-vdW-DF2": [1.79, 1.79, -2.8, 0.4, 2.6], "r²SCAN+rVV10": [1.69, 1.69, -1.8, 1.2, 3.3], "optB88-vdW": [1.71, 1.71, -2.0, 1.0, 3.2], "RPBE": [1.22, 1.22, 3.2, 5.3, 6.8], "log10_prefactor": 16.1}, {"step": "CH2* → CH* + H*", "times": "3", "rev-vdW-DF2": [-0.38, 0.19, 11.6, 11.9, 12.1], "r²SCAN+rVV10": [-0.24, 0.37, 9.7, 10.3, 10.7], "optB88-vdW": [-0.37, 0.22, 11.3, 11.6, 11.8], "RPBE": [-0.31, 0.25, 11.0, 11.4, 11.6], "bonds_at_the_saddle": "C–H 1.58 Å", "log10_prefactor": 13.5}, {"step": "CH* → C* + H*", "times": "6", "rev-vdW-DF2": [0.28, 1.03, 3.3, 5.1, 6.3], "r²SCAN+rVV10": [0.4, 1.22, 1.3, 3.4, 4.9], "optB88-vdW": [0.33, 1.09, 2.7, 4.5, 5.9], "RPBE": [0.44, 1.2, 1.6, 3.6, 5.1], "bonds_at_the_saddle": "C–H 1.66 Å", "log10_prefactor": 14.2}, {"step": "2 H* → H2*, with no saddle by assumption", "times": "21/2", "note": "Many starts of H2* fell apart as they relaxed on the learned potential PET-MAD, so the simulation lets it split and rejoin with no saddle, beside any path that has one. DFT didn't test that.", "reaction_energy_eV": {"rev-vdW-DF2": 0.81, "r²SCAN+rVV10": 0.94, "optB88-vdW": 0.78, "RPBE": 0.78}}, {"step": "H2* → H2(g)", "times": "21/2", "rev-vdW-DF2": [0.29, 0.29, 11.6, 12.0, 12.3], "r²SCAN+rVV10": [0.34, 0.34, 11.0, 11.6, 11.9], "optB88-vdW": [0.22, 0.22, 12.4, 12.7, 12.9], "RPBE": [0.02, 0.02, 13.0, 13.1, 13.1], "log10_prefactor": 14.6}, {"step": "Co* → Co(s)", "reaction_energy_eV": {"rev-vdW-DF2": -1.03, "r²SCAN+rVV10": -0.95, "optB88-vdW": -0.98, "RPBE": -0.94}}]}, {"dose": "HCHO", "sum": "9/2 HCHO(g) + 9 C* → 9/2 C2H2(g) + 9/2 CO(g)", "steps": [{"step": "HCHO(g) → HCHO*", "times": "9/2", "rev-vdW-DF2": [-1.11, 0.0, 5.2, 5.1, 5.1], "r²SCAN+rVV10": [-1.34, 0.0, 5.2, 5.1, 5.1], "optB88-vdW": [-1.03, 0.0, 5.2, 5.1, 5.1], "RPBE": [-0.25, 0.0, 3.3, 3.0, 2.8]}, {"step": "HCHO* → CH2* + O*", "times": "9/2", "rev-vdW-DF2": [-0.72, 0.66, 6.4, 7.5, 8.4], "r²SCAN+rVV10": [-0.55, 0.71, 5.8, 7.1, 8.0], "optB88-vdW": [-0.73, 0.66, 6.4, 7.5, 8.4], "RPBE": [-0.59, 0.75, 5.4, 6.7, 7.7], "bonds_at_the_saddle": "C–O 1.81 Å", "log10_prefactor": 13.3}, {"step": "CH2* → CH* + H*", "times": "9/2", "values": "as above"}, {"step": "CH* + C* → CHC*", "times": "9/2", "rev-vdW-DF2": [-0.49, 0.87, 3.9, 5.5, 6.7], "r²SCAN+rVV10": [-1.23, 0.61, 6.6, 7.8, 8.6], "optB88-vdW": [-0.47, 0.9, 3.6, 5.3, 6.5], "RPBE": [-0.66, 0.82, 4.4, 6.0, 7.0], "bonds_at_the_saddle": "C–C 1.91 Å", "log10_prefactor": 13.1}, {"step": "CHC* + H* → C2H2*", "times": "9/2", "rev-vdW-DF2": [-0.25, 0.68, 6.4, 7.6, 8.5], "r²SCAN+rVV10": [-0.32, 0.85, 4.6, 6.2, 7.3], "optB88-vdW": [-0.28, 0.7, 6.2, 7.5, 8.4], "RPBE": [-0.34, 0.73, 5.9, 7.2, 8.2], "bonds_at_the_saddle": "C–H 1.68 Å", "log10_prefactor": 13.6}, {"step": "C2H2* → C2H2(g)", "times": "9/2", "rev-vdW-DF2": [2.94, 2.94, -14.1, -8.7, -4.9], "r²SCAN+rVV10": [3.12, 3.12, -15.9, -10.2, -6.2], "optB88-vdW": [2.76, 2.76, -12.1, -7.1, -3.5], "RPBE": [2.08, 2.08, -4.8, -1.1, 1.6], "log10_prefactor": 17.2}, {"step": "C* + O* → CO*", "times": "9/2", "rev-vdW-DF2": [-0.54, 1.74, -5.0, -1.8, 0.5], "r²SCAN+rVV10": [-0.79, 1.6, -3.5, -0.6, 1.5], "optB88-vdW": [-0.55, 1.76, -5.2, -1.9, 0.4], "RPBE": [-0.97, 1.66, -4.1, -1.0, 1.1], "bonds_at_the_saddle": "C–O 1.80 Å", "log10_prefactor": 13.5}, {"step": "CO* → CO(g)", "times": "9/2", "values": "as above"}]}]}, "competing_reactions": {"fastest_steps_of_each_reactant_and_ligand": {"Co(acac)3*": [{"step": "Co(acac)3* → Co(CH3C(O)CHC(CH2)O)(acac)2* + H*, with no saddle by assumption", "note": "Many starts of Co(acac)3* fell apart as they relaxed on the learned potential PET-MAD, so the simulation lets it split and rejoin with no saddle, beside any path that has one. DFT didn't test that.", "reaction_energy_eV": {"rev-vdW-DF2": -0.24, "r²SCAN+rVV10": -0.44, "optB88-vdW": -0.18, "RPBE": -0.1}}, {"step": "Co(acac)3* → Co(acac)2* + acac*", "values": "as above"}, {"step": "Co(acac)3* → Co(CH3C(O)CHC(CH2)O)(acac)2* + H*", "rev-vdW-DF2": [-0.24, 0.61, 7.1, 8.0, 8.7], "r²SCAN+rVV10": [-0.44, 0.97, 3.2, 4.8, 6.0], "optB88-vdW": [-0.18, 0.68, 6.4, 7.5, 8.2], "RPBE": [-0.1, 0.85, 4.5, 5.9, 6.9], "bonds_at_the_saddle": "C–H 1.46 Å", "log10_prefactor": 13.4}, {"step": "Co(acac)3* → Co(acac)3(g)", "rev-vdW-DF2": [2.61, 2.61, -7.3, -2.3, 1.2], "r²SCAN+rVV10": [3.41, 3.41, -15.9, -9.4, -4.8], "optB88-vdW": [2.55, 2.55, -6.7, -1.8, 1.6], "RPBE": [-1.96, 0.0, 13.0, 13.1, 13.1], "log10_prefactor": 20.6}], "HCHO*": [{"step": "HCHO* → HCO* + H*", "rev-vdW-DF2": [-0.28, 0.19, 12.0, 12.2, 12.3], "r²SCAN+rVV10": [-0.18, 0.27, 11.2, 11.5, 11.8], "optB88-vdW": [-0.26, 0.23, 11.6, 11.9, 12.1], "RPBE": [-0.24, 0.23, 11.6, 11.9, 12.1], "bonds_at_the_saddle": "C–H 1.54 Å", "log10_prefactor": 13.9}, {"step": "HCHO* → HCHO(g)", "rev-vdW-DF2": [1.11, 1.11, 5.7, 7.7, 9.0], "r²SCAN+rVV10": [1.34, 1.34, 3.2, 5.6, 7.3], "optB88-vdW": [1.03, 1.03, 6.6, 8.4, 9.6], "RPBE": [0.25, 0.25, 13.0, 13.1, 13.1], "log10_prefactor": 17.4}, {"step": "HCHO* → CH2* + O*", "values": "as above"}], "acac*": [{"step": "acac* → CH3C(O)CHC(CH2)O* + H*", "values": "as above"}]}, "the_precursor_alone": {"about": "One dose and purge of the precursor on the clean face at 400 °C, in rev-vdW-DF2's simulation.", "gases_given_off_less_taken_up_per_nm2": {"H2(g)": 14, "CO(g)": 7.7, "Co(acac)3(g)": -1.3, "CO2(g)": 0.089}, "left_on_each_nm2": {"C*": 12, "C2*": 0.11}, "one_of_its_routes": "Co(acac)3(g) → Co(s) + 6 CO(g) + 21/2 H2(g) + 9 C*", "steps": [{"step": "Co(acac)3(g) → Co(acac)3*", "values": "as above"}, {"step": "Co(acac)3* → Co(acac)2* + acac*", "values": "as above"}, {"step": "Co(acac)2* → Co(CH3C(O)CHC(CH2)O)(acac)* + H*", "values": "as above"}, {"step": "Co(CH3C(O)CHC(CH2)O)(acac)* → Co(acac)* + CH3C(O)CHC(CH2)O*", "values": "as above"}, {"step": "Co(acac)* → Co(CH3C(O)CHC(CH2)O)* + H*", "values": "as above"}, {"step": "Co(CH3C(O)CHC(CH2)O)* → Co* + CH3C(O)CHC(CH2)O*", "values": "as above"}, {"step": "acac* → CH3C(O)CHC(CH2)O* + H*", "values": "as above"}, {"step": "CH3C(O)CHC(CH2)O* → CH2C(O)CHC(CH2)O* + H*", "times": "3", "values": "as above"}, {"step": "CH2C(O)CHC(CH2)O* → CH2C(O)CHC(CH)O* + H*", "times": "3", "values": "as above"}, {"step": "CH2C(O)CHC(CH)O* → CH2C(O)CHC(C)O* + H*", "times": "3", "values": "as above"}, {"step": "CH2C(O)CHC(C)O* → CC(O)CHCO* + CH2*", "times": "3", "values": "as above"}, {"step": "CC(O)CHCO* → OCCHCO* + C*", "times": "3", "values": "as above"}, {"step": "OCCHCO* → CHCO* + CO*", "times": "3", "values": "as above"}, {"step": "CHCO* → CO* + CH*", "times": "3", "values": "as above"}, {"step": "CO* → CO(g)", "times": "6", "values": "as above"}, {"step": "CH2* → CH* + H*", "times": "3", "values": "as above"}, {"step": "CH* → C* + H*", "times": "6", "values": "as above"}, {"step": "2 H* → H2*, with no saddle by assumption", "times": "21/2", "values": "as above"}, {"step": "H2* → H2(g)", "times": "21/2", "values": "as above"}, {"step": "Co* → Co(s)", "values": "as above"}]}, "by_thermodynamics": {"about": "Each reactant's most favourable overall reaction by itself or with the film, whatever its rate, among the calculated solids and this network's gases, by rev-vdW-DF2's free energy at 300 °C.", "Co(acac)3": {"reaction": "Co(acac)3(g) → Co(s) + 27/4 C(s) + 3 CO2(g) + 21/4 CH4(g)", "electronic energy, and free energy at 200, 300 and 400 °C with each gas at 1 bar, in eV": {"rev-vdW-DF2": [-3.37, -8.51, -9.47, -10.42], "r²SCAN+rVV10": [-2.88, -8.03, -8.99, -9.93], "optB88-vdW": [-3.19, -8.34, -9.3, -10.24], "RPBE": [-4.44, -9.58, -10.55, -11.49]}, "agreement": "The functionals agree on the sign at 300 °C, where they differ by up to 1.56 eV, or 16% of its mean size."}, "HCHO": {"reaction": "HCHO(g) → 1/2 CO2(g) + 1/2 CH4(g)", "electronic energy, and free energy at 200, 300 and 400 °C with each gas at 1 bar, in eV": {"rev-vdW-DF2": [-1.35, -1.21, -1.19, -1.17], "r²SCAN+rVV10": [-1.45, -1.31, -1.29, -1.28], "optB88-vdW": [-1.33, -1.19, -1.17, -1.15], "RPBE": [-1.36, -1.22, -1.21, -1.19]}, "agreement": "The functionals agree on the sign at 300 °C, where they differ by up to 0.12 eV, or 10% of its mean size."}}, "decomposition_in_the_gas": {"method": "Single points in Gaussian bases in our DFT code, on PBE0-D3(BJ) structures, for the single steps that a search with the learned potential OrbMol-v2 found likeliest. Saddles have transition-state theory's rates, and bonds that break without one a ceiling, from rejoining at every collision. The rates are for 10 Pa of the vapour in 100 Pa of N2, and are forward ones alone, so less is lost where the products rejoin. Surfaces, chains and routes of several steps aren't counted, and can be far faster. Against 5 measured rates of silanes' and aluminium alkyls' eliminations at high pressure, the rates were off by a mean factor of 18.1 in ωB97M-V, 19.8 in PBE0-D3(BJ) and 86.0 in r²SCAN-D4. As free-energy barriers, in ωB97M-V, 8 differences between them of over 0.2 eV (0.68 on average) were 29% off, and 100% had the right sign. So ωB97M-V missed our pass mark (tenfold, with differences under 50% off and 85% right in sign). No transition metal's rate was checked, nor the slowing at low pressure. These rates aren't in the simulation.", "Co(acac)3": {"fastest_at_400_°C": "Co(acac)3 → Co(acac)2 + acac", "doubts": ["Some of these results are doubtful; see the notes after them."], "log10 of a ceiling on the calculated channels' forward rate per second at 200, 300 and 400 °C": {"ωB97M-V": [3.7, 6.5, 6.8], "PBE0-D3(BJ)": [6.1, 6.8, 6.8], "r²SCAN-D4": [-4.1, 0.7, 4.1], "ωB97M(2)": [-4.9, 0.1, 3.5]}, "notes_on_the_results": {"doubts": ["The fastest channel, Co(acac)3 → Co(acac)2 + acac, needs a change of spin, so its real rate may be lower by many powers of ten."]}}, "HCHO": {"fastest_at_400_°C": "HCHO → CO + H2", "log10 of the calculated channels' forward rate per second at 200, 300 and 400 °C": {"ωB97M-V": [-27.2, -20.6, -16.0], "PBE0-D3(BJ)": [-26.6, -20.1, -15.5], "r²SCAN-D4": [-25.1, -18.9, -14.5], "ωB97M(2)": [-28.1, -21.3, -16.5], "CCSD(T)": [-27.1, -20.5, -15.9]}}}}, "simulated_growth": {"about": "Simulated every 25 °C. Growth is the metal's atoms a nm² in the last cycle, and counts from 0.15. It's unlimited, as in chemical vapour deposition, if it's over 30 or if a dose of the precursor by itself still deposits over a quarter as much after 200 to 1,900 s of it, on the shared steps, which lack any traps or routes that this cycle's add. That deposit may then still be changing, by tenfold or more. What one reactant deposits otherwise is named at about that share, and etching is a net loss of the metal. Such rates assume an endless supply of gas. Self-limited growth needn't be saturated, since the cycle may clear the residues that stop a reactant by itself. A window is where growth is self-limited, the metal's share of the deposit is within 9 at.% of the film's, the precursor doesn't go on depositing with its residues, and no foreign solid is named. One is named only if it's favoured at the end of every dose (in unlimited growth, of the precursor's), among the elements and the incomplete set of compounds, nearly all binary, that were calculated. The face also has to hold over one atom a nm² of each of its foreign elements, even if only in whole ligands, so a solid may be favoured within a window too. Of several, the one that gains most for each of its atoms is named, though another may be more stable. All four functionals put every checked deposition from a halide, a carbonyl or RuO4 too far uphill, by about half of its enthalpy's mean size, so a lack of growth, or etching, may be false even where they agree.", "doubt": "With no Hubbard U, rev-vdW-DF2 forms CoO from its elements with a static energy of -1.58 eV, 32% less in size than r²SCAN+rVV10's -2.33, so it may miss an oxide. As the precursor lands, a ligand already lets go of much of its hold on the metal, so its binding includes that, and its first barriers aren't those of the whole molecule. Whether a search finds such a form is partly chance, and can make similar precursors' binding differ by over 2 eV. The precursor's carbon has no sink in the model's main runs, so any that stays shuts the face, and limits the growth by assumption. A lack of deposition by the precursor alone, or a window's upper end, is therefore no sign that it's stable. In the other limit, if its carbon can also become graphite with no barrier, which may be too easy, the precursor alone first goes on depositing at 175 °C in rev-vdW-DF2. Only bare C atoms and chains become graphite, so any other fragments can jam the face, and delay that by over 100 K. Near or below the simulated amounts of C*, DFT's layers rebuild the face or react, so their saturation is unsure, and a real face may go on reacting.", "rev-vdW-DF2": {"outcomes": {"50 to 400 °C": "no growth of Co, with solid C favoured", "425 to 450 °C": "self-limited growth, with solid C favoured", "475 to 650 °C": "no growth of Co, with solid C favoured"}, "°C": [100, 150, 200, 250, 300, 350, 400], "Co in a cycle": [0, 0.028, 0.038, 0, 0, 0, 0.044], "Co from the precursor alone, with no sink for its carbon": [0, 0.0053, 0, 0, 0, 0, 0], "Co from the precursor alone, if its residues can form solids, and its carbon graphite, with no barrier": [0, 0.031, 1.4, 28, 280, 1900, 8900], "C left in broken ligands by its first dose": [12, 11, 11, 14, 13, 12, 12], "at_400_°C_where_the_cycles_give_no_growth": {"left_on_each_nm2": {"C*": 12, "O*": 2.4, "C2*": 0.11}, "most_limiting_step": "C* + O* → CO*, in the dose and purge of HCHO. Its barrier on the bare face is 1.74 eV. Made ten times faster both ways, it raises the growth a few cycles later from 0.044 to 0.24, the most of 35 tried that pile up no residue. Over the last 20 of 200 more cycles the mean growth is 0.24 with that haste, and 0.044 without."}}, "r²SCAN+rVV10": {"outcomes": {"50 to 650 °C": "no growth of Co, with solid C favoured"}, "°C": [100, 150, 200, 250, 300, 350, 400], "Co in a cycle": [0, 0, 0, 0.0081, 0, 0, 0], "Co from the precursor alone, with no sink for its carbon": [0.014, 0.0075, 0, 0, 0, 0, 0], "Co from the precursor alone, if its residues can form solids, and its carbon graphite, with no barrier": [0.014, 0.025, 0.29, 2.1, 17, 21, 8.3], "C left in broken ligands by its first dose": [5.4, 10, 12, 12, 11, 10, 9.0], "at_400_°C_where_the_cycles_give_no_growth": {"left_on_each_nm2": {"CHCC*": 4.2, "C*": 0.92, "O*": 0.85, "C2*": 0.63}}}, "optB88-vdW": {"outcomes": {"50 to 400 °C": "no growth of Co, with solid C favoured", "425 to 500 °C": "self-limited growth, with solid C favoured", "525 °C": "no growth of Co, with solid C favoured", "550 to 575 °C": "self-limited growth, with solid C favoured", "600 to 650 °C": "no growth of Co, with solid C favoured"}, "°C": [100, 150, 200, 250, 300, 350, 400], "Co in a cycle": [0, 0.046, 0.09, 0, 0, 0, 0.053], "Co from the precursor alone, with no sink for its carbon": [0, 0, 0, 0, 0, 0, 0], "Co from the precursor alone, if its residues can form solids, and its carbon graphite, with no barrier": [0.0068, 0.15, 5.7, 88, 420, 65, 2.2], "C left in broken ligands by its first dose": [11, 11, 12, 12, 11, 10, 12], "at_400_°C_where_the_cycles_give_no_growth": {"left_on_each_nm2": {"C*": 11, "O*": 2.1, "C2*": 0.34}, "most_limiting_step": "C* + O* → CO*, in the dose and purge of HCHO. Its barrier on the bare face is 1.76 eV. Made ten times faster both ways, it raises the growth a few cycles later from 0.053 to 0.22, the most of 35 tried that pile up no residue. Over the last 20 of 200 more cycles the mean growth is 0.22 with that haste, and 0.053 without."}}, "RPBE": {"outcomes": {"50 to 75 °C": "no growth of Co, with solid C favoured", "100 to 650 °C": "no growth of Co"}, "°C": [100, 150, 200, 250, 300, 350, 400], "Co in a cycle": [0, 0, 0, 0, 0, 0, 0], "Co from the precursor alone, with no sink for its carbon": [0, 0, 0, 0, 0, 0, 0], "Co from the precursor alone, if its residues can form solids, and its carbon graphite, with no barrier": [0, 0, 0, 0, 0, 0, 0], "C left in broken ligands by its first dose": [0, 0, 0, 0, 0, 0, 0], "at_400_°C_where_the_cycles_give_no_growth": {"left_on_each_nm2": {"O*": 0.79, "C*": 0.074}}}, "rev-vdW-DF2, if every adsorbate crowds every other": {"50 to 650 °C": "no growth of Co, with solid C favoured"}}, "one_simulated_cycle": {"about": "Cycle 3 of rev-vdW-DF2's simulation at 425 °C, on each nm². Only the largest amounts are given.", "doses": [{"dose": "Co(acac)3", "gases_given_off_less_taken_up": {"H2(g)": 2.1, "CO(g)": 1.8, "Co(acac)3(g)": -0.2}, "left_after_its_purge": {"C*": 11, "C2*": 0.33, "O*": 0.078}}, {"dose": "HCHO", "gases_given_off_less_taken_up": {"HCHO(g)": -29000, "H2(g)": 29000, "CO(g)": 29000, "CO2(g)": 30, "C2H2(g)": 16, "H2O(g)": 0.25, "CH3CCH(g)": 0.25}, "left_after_its_purge": {"C*": 9.1, "O*": 0.71, "C2*": 0.58}}]}, "simulated_window_up_to_400_°C": {"rev-vdW-DF2": "none", "r²SCAN+rVV10": "none", "optB88-vdW": "none", "RPBE": "none", "agreement": "No functional has one.", "rev-vdW-DF2, if every adsorbate crowds every other": "none"}}